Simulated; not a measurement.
{"formula": "Sn5TeSe4", "space_group": "I4", "property": "surface energy and band edges", "of": {"face": "(1 3 0)", "termination": "Sn5TeSe4, with Sn5TeSe4 at 3.03 Å beneath it as cut"}, "method": {"name": "r²SCAN+rVV10 on a slab, with HSE06 for the band edges that are marked so", "program": "dft", "known_error": "In our tests on ten faces, ionisation energies were on average 0.4 eV off in HSE06 and 0.8 in r²SCAN, and up to 1.1 and 1.7 too low (MgO), and seven faces' affinities 0.3 and 0.4 eV off on average, and up to 0.9 and 1.2; the surface energy is untested."}, "notes": ["The cut breaks 8.6 Sn–Se (2.91 to 3.13 Å) and 2.1 Sn–Te (3.13 Å) bonds per nm², for the two new faces together.", "The slab is bare and stoichiometric. A learned potential (PET-OMat) chose its cut and starting positions, from which r²SCAN+rVV10 relaxed it, with its middle held. A reconstruction may have been missed.", "The remaining notes are on the crystal's structure and ground state.", "The ground state's two gaps alone don't show whether spin–orbit coupling has inverted the bands.", "With spin–orbit coupling a gap in r²SCAN+rVV10 is usually too narrow, unless the bands are inverted, so it needn't be nearer the real one than the gap without."], "caution": "Some of these results are doubtful; see the notes after them.", "structure": {"cell": {"a": 9.589, "c": 6.144}, "sites": [["Sn", "2a", 0, 0, 0], ["Sn", "8c", 0.1083, 0.3071, 0.5275], ["Te", "2a", 0, 0, 0.489], ["Se", "8c", 0.1074, 0.2948, 0.9859]], "relaxed_in": "r²SCAN+rVV10", "starting_structure": "a calculated one from the Alexandria database", "slab": {"atoms": 60, "thickness_A": 18.2, "surface_cell": {"a": 6.14, "b": 15.47, "gamma": 78.5}}}, "values": {"surface_energy_J_per_m2": 0.29, "ionisation_energy_eV": 4.2, "electron_affinity_eV": 3.75, "ionisation_energy_hse06_eV": 4.19, "electron_affinity_hse06_eV": 3.65, "gap_at_face_eV": 0.45, "tensile_surface_stress_averaged_over_directions_N_per_m": -0.1, "outer_atoms_move_out_from_slab_middle_A": {"Sn": {"least": -0.1, "greatest": 0.01}, "Se": {"least": -0.13, "greatest": -0.02}, "Te": 0.1}}, "ground_state": {"method": "r²SCAN+rVV10", "program": "dft", "energy_above_hull_meV_per_atom": 44, "magnetic_order": "none"}, "notes_on_the_results": {"notes": ["The surface stress isn't converged with thickness: a thinner slab gives -0.4 N/m.", "The values leave out spin–orbit coupling, which takes the crystal's gap from 0.45 to 0.28 eV, and can move both band edges. If it inverts the bands, the real face may have states that cross the gap.", "The remaining notes are on the crystal's structure and ground state.", "In r²SCAN+rVV10, a gap as narrow as this crystal's is often half the real one, or less."]}, "run_times": {"this_property": ["The learned potential PET-OMat, first guess at the structure, which DFT may not use (10 atoms): 14 s on 4 vCPUs (Intel Xeon).", "The learned potential PET-OMat, screening and relaxations of candidate slabs, 3 runs (at most 128 atoms): from 57 s (1 face) to 3.0 min (14 faces) on 16 vCPUs, summing to 5.7 min.", "r²SCAN+rVV10 relaxation in a fixed cell, 9 runs (cell with vacuum): from 31 s (30 atoms, 12 k-points, 7 steps) to 3.4 min (100 atoms, 8 k-points, 6 steps) on 16 vCPUs, summing to 14 min.", "r²SCAN+rVV10 single point, 15 runs: from 13 s (30 atoms, 6 k-points, cell with vacuum) to 2.6 min (100 atoms, 10 k-points, cell with vacuum) on 16 vCPUs, summing to 11 min.", "r²SCAN+rVV10 single point, 3 runs (10 atoms): from 13 s (5×5×5 k-mesh) to 36 s (120 k-points) on 4 vCPUs (AMD EPYC), summing to 81 s.", "r²SCAN+rVV10 single point with band energies, 4 runs (cell with vacuum): from 90 s (50 atoms, 15 k-points, bands at 14 k-points) to 5.2 min (100 atoms, 10 k-points, bands at 10 k-points) on 16 vCPUs (AMD EPYC), summing to 11 min.", "r²SCAN+rVV10 single point with band energies (10 atoms, 81 k-points, bands at 1 k-point): 7 s on 4 vCPUs (AMD EPYC).", "HSE06 single point with band energies (10 atoms, 81 k-points, bands at 3 k-points): 44 s on 16 vCPUs (Intel Xeon).", "HSE06 single point, 4 runs (cell with vacuum): from 83 s (30 atoms, 6 k-points) to 4.6 min (40 atoms, 9 k-points) on 16 vCPUs (AMD EPYC), summing to 13 min.", "Together these used 15 vCPU-hours.", "These runs were for 5 cuts of its faces together."]}}